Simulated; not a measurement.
{"formula": "TiCoRhGa", "space_group": "F-43m", "property": "optical response and colour of a metal", "method": {"name": "r²SCAN", "program": "dft", "known_error": "In our tests on 21 metals, its reflectance near 633 nm missed the measured one by 4 percentage points in the median, but by 19 to 28 in copper, TiN and AuAl₂, and in an earlier test by 38 in VN."}, "notes": ["The spectrum is that of independent particles, without local fields or spin–orbit coupling. The free electrons' damping isn't calculated, but taken as 0.1 eV. The transitions between bands are smeared by 0.1 eV, and their lifetimes, which would smooth peaks and dips, are left out.", "A reflectance is a flat surface's at normal incidence, and the colour is that of its mirror reflection in daylight. They and ε are means over polarisations. The film is free-standing and has that mean ε, and the sunlight is AM1.5G. The sphere is far smaller than the wavelength, and a value for a range is a mean over photon energy.", "These are the figures of the magnetic order that is given, and can change much with that order. The plasma energy and colour can be far off if the moments are false. Its magnetic order, with its orbitals, has less symmetry than the structure, and so adds to any difference between polarisations. Domains, or warmth, would average that part out.", "The lowest plasmon is taken as the first energy at which ε₁ rises through zero with an ε₂ under 2, or under 5 if that zero is sharp. The strongest peak of energy loss can lie far higher. Over 8 eV ε₁ often grazes zero, so the plasmon can be many eV wide, and another zero could have counted. Its energy hasn't been tested against measurement.", "The remaining notes are on the crystal's structure and ground state.", "r²SCAN puts the magnetic metals Cr, Fe and Co too low in energy beside many of their compounds, so one that has been made can seem unstable, most of all where that element is among its competing phases.", "r²SCAN can give a metal moments that are too large, or that the real one lacks, and can choose the wrong order."], "structure": {"cell": {"a": 5.972}, "sites": [["Ti", "4a", 0, 0, 0], ["Co", "4c", 0.25, 0.25, 0.25], ["Rh", "4d", 0.75, 0.75, 0.75], ["Ga", "4b", 0.5, 0.5, 0.5]], "relaxed_in": "r²SCAN", "starting_structure": "a calculated one from the Open Quantum Materials Database"}, "values": {"unscreened_plasma_energy_of_free_electrons_eV": 3.03, "polarisation_of_plasmon_and_onset": "in the direction in which the crystal conducts best", "lowest_plasmon_eV": 15.68, "interband_onset_eV": null, "reflectance_percent": {"450 nm": 52, "550 nm": 51, "633 nm": 47, "650 nm": 46}, "permittivity_at_633_nm": {"ε1": 17, "ε2": 17}, "interband_ε2": {"0.5 eV": 35, "0.75 eV": 21, "1 eV": 15, "1.25 eV": 16, "1.5 eV": 18, "2 eV": 17, "3 eV": 27, "5 eV": 9.8}, "colour_CIELAB": {"L*": 76, "a*": -2, "b*": -3, "C*": 4}, "sunlight_absorbed_by_an_opaque_piece_percent": 50, "daylight_through_a_10_nm_film_percent": 19, "width_of_hyperbolic_range_eV": null, "absorption_of_a_small_sphere_in_water_um2_per_um3": {"400 to 700 nm": 7.5, "700 to 1350 nm": 3.9}, "mean_interband_ε2_from_800_to_2500_nm": 20}, "ground_state": {"method": "r²SCAN", "program": "dft", "energy_above_hull_meV_per_atom": 10, "magnetic_order": "antiferromagnetic"}, "notes_on_the_results": {"notes": ["The free electrons' plasma energy is 3.03 eV (3.1 along a, 3.1 along b and 2.8 along c). The plasmon is given for light polarised in the direction in which the crystal conducts best. That polarisation's ε₁ first rises through zero at 0.75 eV, but with an ε₂ of 23 that is too damped to count as a plasmon. The lowest zero that is sharp, or has little loss, is the plasmon at 15.68 eV.", "Up to 8 eV, the mean ε₂ of the transitions between bands has a local peak of 27 at 3.0 eV. For light polarised in the direction in which the crystal conducts best, the ε₂ of the transitions between bands is already over 1 at 0.3 eV, the lowest energy that is looked at, so no onset is given. A clear window, in which it stays under 1 just above the plasmon, is looked for only where the plasmon lies under 5 eV.", "Between 0.5 and 5 eV, a small sphere of it in water absorbs with its most prominent peak at 0.87 eV, where its cross-section for each volume is 4.3 μm² per μm³ and ε is 2.3 + 16i for the polarisation that absorbs most. By 5 eV that cross-section has risen further, to 53. The sphere's plasmon needs ε₁ near −3.5 and a small ε₂.", "From 0.75 eV to 0.82 eV, ε₁ is negative for one polarisation and positive for another, and that is the widest of several such stretches. But to count as hyperbolic it has to be larger in size than ε₂ in both, and no such range is 0.05 eV wide. Within that stretch it comes nearest at 0.78 eV, where ε is −1.6 + 23i along c and 1.6 + 21i along b.", "The order of its spins splits polarisations that the structure makes alike, so its contrast between polarisations and any hyperbolic range may owe something to that order, and aren't given as values."]}, "run_times": {"this_property": ["r²SCAN single point with independent-particle optics (8 atoms, 810 k-points, 405-point k-mesh for the optics, 124 bands, k·p interpolation between the k-points, spin-polarised): 3.1 min on 4 vCPUs (AMD EPYC)."]}}